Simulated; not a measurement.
{"formula": "CsRb4K3I8", "space_group": "R-3m", "property": "relaxed structure and formation energy", "method": {"name": "r²SCAN+rVV10", "program": "our DFT code"}, "notes": ["A learned potential took the relaxation's first steps, and DFT finished it. No distortion of lower symmetry was looked for, except any that an order of spins or orbitals brings, so the crystal may be unstable against one.", "The values with spin–orbit coupling rest on a further run, with no atom moved. All the others leave it out. In our tests on six compounds, our DFT code and VASP differed by 0.01 eV per atom on average in the coupling's effect on the formation energy.", "The hull is built from a list of measured and predicted phases of these elements, in the same method. Most of those were relaxed by a learned potential and then loosely by DFT, which in a few left the potential's cell as it was.", "A label such as Rb1 counts that element's sites, in the structure's order.", "The formation energy is relative to bcc Cs, bcc Rb, bcc K and solid I₂.", "Our list of phases has no other structure of this formula, so none was compared.", "The gap of a halide in r²SCAN+rVV10 is typically 25 to 35% too narrow, by our tests.", "With spin–orbit coupling a gap in r²SCAN+rVV10 is usually too narrow, so it needn't be nearer the real one than the gap without."], "caution": "Some of these results are doubtful; see the notes after them.", "values": {"formation_energy_eV_per_atom": -1.702, "energy_above_hull_meV_per_atom": 13, "cohesive_energy_eV_per_atom": 2.86, "band_gap_eV": 4.42, "density_g_per_cm3": 3.5, "volume_Å3_per_atom": 47.65, "magnetic_order": "none", "formation_energy_with_spin_orbit_eV_per_atom": -1.688, "band_gap_with_spin_orbit_eV": 4.11, "dimensions_of_bonding": 3, "is_polar": false, "nearest_neighbours_Å": {"Rb–I": 3.55, "K–I": 3.57, "Cs–I": 3.7}, "neighbours": {"Cs": "6 I at 3.70 Å [CsI₆ octahedron]", "Rb1": "6 I at 3.55 Å [RbI₆ octahedron]", "Rb2": "6 I (2 at 3.68 and 4 at 3.69 Å) [RbI₆ octahedron]", "K": "6 I at 3.57 Å [KI₆ octahedron]", "I1": "3 K at 3.57 Å and 3 Rb at 3.68 Å", "I2": "3 Rb (1 at 3.55 and 2 at 3.69 Å), 2 K at 3.57 Å and 1 Cs at 3.70 Å"}, "lowest_mixture_of_other_formulas": [{"formula": "RbI", "space_group": "Fm-3m", "share_of_atoms": 0.5, "formation_energy_eV_per_atom": -1.71, "structure_is_from": "the Materials Project"}, {"formula": "KI", "space_group": "Fm-3m", "share_of_atoms": 0.375, "formation_energy_eV_per_atom": -1.693, "structure_is_from": "the Materials Project"}, {"formula": "CsI", "space_group": "Pm-3m", "share_of_atoms": 0.125, "formation_energy_eV_per_atom": -1.802, "structure_is_from": "the Materials Project"}], "energy_above_that_mixture_meV_per_atom": 13}, "structure": {"cell": {"a": 10.259, "c": 25.094}, "sites": [["Cs", "3a", 0, 0, 0], ["Rb", "3b", 0, 0, 0.5], ["Rb", "9d", 0.5, 0, 0.5], ["K", "9e", 0.5, 0, 0], ["I", "6c", 0, 0, 0.2538], ["I", "18h", 0.1606, 0.8394, 0.5844]], "relaxed_in": "r²SCAN+rVV10", "before_relaxation": {"source": "a calculated one from the Alexandria database", "space_group": "R-3m", "cell": {"a": 10.485, "c": 25.676}, "sites": [["Cs", "3a", 0, 0, 0], ["Rb", "3b", 0, 0, 0.5], ["Rb", "9d", 0.5, 0, 0.5], ["K", "9e", 0.5, 0, 0], ["I", "6c", 0, 0, 0.2533], ["I", "18h", 0.161, 0.839, 0.5844]]}}, "notes_on_the_results": {"notes": ["No moments survive from a start with parallel spins.", "Whether the band gap is direct is left open, since the calculated cell is nearly 4 copies of a smaller one, whose bands it folds together."], "on_the_method": {"known_error": "On compounds with a large volume per atom in our tests, it missed measured formation enthalpies by 0.06 eV per atom and volumes by 1.7% on average. Its competing phases and elements may have used any of our builds. Put on one zero, their energies agreed within 0.13 meV per atom in nine of ten, but about one magnetic run in fifty ended in another state."}}, "run_times": {"relaxation_and_ground_state": ["The learned potential PET-MAD, first guess at the structure, which DFT may not use (16 atoms): 14 s on 4 vCPUs (AMD EPYC).", "Our DFT code, r²SCAN+rVV10 single point, 2 runs (16 atoms): 14 s (2×2×2 k-mesh) and 32 s (16 k-points, spin-polarised) on 4 vCPUs (Intel Xeon).", "Our DFT code, r²SCAN+rVV10 relaxation, 2 runs (16 atoms): 14 s (16 k-points, 5 steps) and 14 s (4×4×4 k-mesh, 2 steps) on 16 vCPUs (Intel Xeon).", "Our DFT code, r²SCAN+rVV10 single point with band energies (16 atoms, 16 k-points, bands at 13 k-points): 10 s on 16 vCPUs (Intel Xeon).", "Our DFT code, r²SCAN+rVV10 single point with band energies (16 atoms, 16 k-points, bands at 3 k-points): 19 s on 4 vCPUs (Intel Xeon).", "Our DFT code, r²SCAN+rVV10+SOC single point with band energies, 2 runs (16 atoms, 2×2×2 k-mesh): 16 s (bands at 7 k-points) and 25 s (with a search for the band edges over many further k-points) on 16 vCPUs (Intel Xeon).", "Together these used 26 vCPU-minutes."]}}